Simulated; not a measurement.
{"formula": "BaNi2In2", "space_group": "C2/m", "property": "electric field gradients and quadrupole couplings", "method": {"name": "r²SCAN", "program": "our DFT code", "known_error": "In our tests on 74 crystals, 83 quadrupole couplings of various elements lay typically 10% from the measured ones, and within 25% four times in five, though small ones can be far off."}, "notes": ["The gradients are for atoms at rest. Vzz is the tensor's principal value of largest size. A coupling is the size of eQVzz/h, for the isotope's tabulated quadrupole moment Q (Stone, IAEA, INDC(NDS)-0833, 2021).", "Spin–orbit coupling is left out, which can move the gradients at and beside In. In our tests it moved some heavy elements' by next to nothing, and Bi's in Bi₂Se₃ by over half.", "The gradient at Ni is less sure than the known error says. In our repeats of gradients over 0.3 × 10²¹ V/m² that passed our other checks, our DFT code's and VASP's sizes differed by over a quarter at 17 of 48 sites of Ni and 12 of 44 of Ir, against 4% of all others."], "caution": "Some of these results are doubtful; see the notes after them.", "structure": {"cell": {"a": 10.989, "b": 4.278, "c": 4.99, "beta": 103.99}, "sites": [["Ba", "2a", 0, 0, 0], ["Ni", "4i", 0.2552, 0, 0.8743], ["In", "4i", 0.3375, 0, 0.4139]], "relaxed_in": "r²SCAN", "starting_structure": "a calculated one from the Alexandria database"}, "values": {"sites": {"Ba": {"Vzz_1e21_V_per_m2": -7.76, "asymmetry": 0.4, "isotope": "137Ba", "quadrupole_coupling_size_MHz": 44.3, "highest_NQR_line_MHz": 22.7}, "Ni": {"Vzz_1e21_V_per_m2": 2.85, "asymmetry": 0.29, "isotope": "61Ni", "quadrupole_coupling_size_MHz": 11.2, "highest_NQR_line_MHz": 5.67}, "In": {"Vzz_1e21_V_per_m2": -11.6, "asymmetry": 0.66, "Vzz_axis": "towards a neighbouring Ni", "isotope": "115In", "quadrupole_coupling_size_MHz": 217, "highest_NQR_line_MHz": 34.8}}}, "ground_state": {"method": "r²SCAN", "program": "our DFT code", "energy_above_hull_meV_per_atom": 107, "magnetic_order": "none"}, "notes_on_the_results": {"notes": ["By Löwdin's projections, In's p orbital along the axis of Vzz holds 0.82 electrons, and the two across it 0.69 each on average. These counts move charge from anions to cations, so they compare only between sites with like neighbours, and to about 0.03 electron. In our tests an imbalance of under 0.2 electron followed the gradient poorly.", "At Ba and Ni, a coarser mesh of k-points may change the gradient by up to a quarter, or by 0.04 × 10²¹ V/m² where it is small."]}, "run_times": {"this_property": ["Our DFT code, r²SCAN single point with electric field gradients, 2 runs (5 atoms): 22 s (1,750 k-points) and 34 s (3,840 k-points) on 16 vCPUs (AMD EPYC).", "Our DFT code, r²SCAN single point (5 atoms, 864 k-points): 37 s on 4 vCPUs (AMD EPYC).", "Together these used 17 vCPU-minutes."]}}